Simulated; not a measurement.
{"material": "amorphous SiO₂/largely crystalline HfO₂ with an oxide layer of Gd, at 10.9×10¹⁴ cations/cm²", "family": "thinner and thicker dipole layers between amorphous silica and largely crystalline hafnia", "design": {"dopant": "Gd", "codopant": null, "share": 50, "cations": 12}, "added_cations_1e14_per_cm2": {"Gd": 10.88}, "method": "Learned potentials made this structure. NEP89 quenched the two films, and PET-MAD relaxed them, and then, with every mass set to 25 u, melted the middle of the stack at 5000 K, held it at 3200 K for 4.5 ps, cooled it to 1400 K in 9 ps and then to 100 K, and relaxed it. r²SCAN in VASP at 420 eV (PAW, Γ point, dipole correction) then relaxed it for up to 12 steps, towards 0.12 eV/Å. Atoms tagged 0 stayed where the potentials put them, and those tagged 2 moved as one body. A threshold shift is the vacuum step of a blank, which is the same stack with a layer of HfO₂, less this stack's. The learned potential is poor for open 4f shells, so it melted Y in place of Gd, and only the DFT relaxation tells the two apart. There Gd is trivalent, with its 4f electrons held in the core, so their levels are left out of the gap. Our DFT code has no PAW file of Eu, Gd or Yb with 4f in the core, so VASP calculated these cells. The undoped ones are our DFT code's. The blank's layer has as many cations as this one. What HSE06 adds to the blank is taken from a blank with eight. No cell was tested for whether bonds still join the silica to the hafnia.", "check_against_measurements": "At this dose the method failed its check. With La, Al and Y, mean shifts from the blank were 0.37 V off, where predicting no shift gives 0.29, though the three came out in the measured order. From the stack with no layer, which wasn't the check's zero, they were 0.20 V off. The measured values were interpolated or scaled from other doses, and the other elements and quantities are unchecked at this one. Measured with Gd alone, in other stacks: about −0.35 V from a cap of unknown dose, though +0.11 V without the gate's silicon overlayer (Caraveo-Frescas et al., Applied Physics Letters, 2012).", "limits": "There is no silicon channel, gate metal or fixed charge, and the layer was put at the interface by hand. The potentials have no explicit long-range electrostatics. PET-MAD's energies favour large dipoles more than r²SCAN's do, so it probably exaggerates differences between layers. The slab's free faces can set its gap. The melt's height is fixed by an assumed volume for each oxide, which the added thickness mostly repeats.", "note": "This is one small glass. Its step scatters from glass to glass by 0.6 to 1.2 V, depending on the layer, so only the mean of many is a prediction. A state's shares are of its weight inside VASP's PAW spheres, and another division would give other shares.", "zero_of_the_shifts": "The blank only adds HfO₂ to HfO₂, which should shift nothing, yet its vacuum step lies 0.41 ± 0.05 V from that of the stack with no layer, for an unknown cause. So the zero of these shifts is unsure by about that much, and those from the blank were mostly more negative than the measured ones.", "threshold_shift_of_all_cells_V": {"mean": -0.701, "standard_error": 0.078, "cells": 128, "mean_from_the_stack_with_no_layer": -0.291}, "r2SCAN": {"vacuum_step_hafnia_less_silica_eV": -1.975, "slab_gap_eV": 3.686, "highest_filled_state_shares": {"O": 0.91, "Si": 0.0, "Hf": 0.01, "Gd": 0.07}, "lowest_empty_state_shares": {"O": 0.14, "Si": 0.0, "Hf": 0.85, "Gd": 0.0}, "threshold_shift_V": 0.104, "largest_force_left_eV_per_angstrom": 0.496, "dopants": {"Gd": {"effective_coordination_number": 5.25, "oxygen_bond_angstrom": 2.294, "share_of_its_oxygens_on_Si": 0.45, "share_of_its_oxygens_on_Hf": 0.5}}, "Si_O_Si_bridges": 40, "oxygens_on_one_Si": 16, "O_O_bonds": 0}, "structure_from_the_learned_potentials": {"cell_angstrom": [10.5, 10.5, 31.0], "elements": "O Si Si O Si Si O O O O O O O O Si Si O Si O O Si O Si O O O O O O O O O Si Si Si Si O Si O O O O O O O O O Si Si Si O O Si O Si Si Si O O Si O Si O O O O O O O O Si O O O O Hf O Hf Hf O O Hf O O Hf O O O O O O O O O Hf O O O O Hf Hf O Hf Hf Hf O O Hf O Hf O O Hf Hf Hf O Hf O Hf Hf O Hf O O O O O O O O O O O O Hf O O Hf O O Hf Hf O O O Gd O Gd Gd Gd O Gd O O Gd Gd O Gd Gd O O O Gd O O O Gd O O O O Gd O O", "tags": "001111010100100111101010100001111000001110011111100001000101111000001001212112212111211222221112121212211222212222211212111111122121111222211212111111111111111111111111111111", "positions_angstrom": [[3.792, 8.636, 7.871], [7.759, 6.128, 6.138], [10.037, 1.225, 9.699], [4.236, 7.509, 14.625], [0.324, 8.694, 9.276], [3.209, 8.981, 10.713], [2.529, 9.743, 5.942], [3.349, 8.73, 12.287], [0.84, 8.974, 7.745], [9.873, 7.288, 9.38], [9.82, 1.981, 8.273], [0.315, 0.647, 6.253], [1.751, 8.395, 10.105], [5.934, 2.507, 5.847], [5.158, 8.145, 8.612], [7.123, 0.033, 11.929], [0.859, 1.434, 10.549], [3.147, 1.257, 9.322], [6.868, 9.01, 12.509], [5.305, 6.587, 8.23], [7.876, 8.172, 13.465], [7.894, 6.068, 7.749], [2.998, 4.082, 10.94], [7.062, 10.428, 5.801], [6.535, 2.889, 10.009], [6.581, 5.103, 5.689], [7.075, 1.338, 7.999], [5.059, 8.904, 5.564], [7.426, 7.683, 5.729], [4.643, 8.348, 10.134], [8.766, 0.175, 12.013], [6.552, 0.299, 10.385], [7.916, 3.541, 10.634], [0.003, 4.905, 6.276], [1.467, 10.311, 7.026], [2.9, 5.617, 6.071], [6.392, 8.9, 7.869], [5.436, 4.038, 6.155], [3.936, 5.108, 10.041], [0.131, 8.782, 12.152], [6.407, 1.047, 12.896], [0.161, 3.307, 6.123], [8.515, 2.015, 5.95], [7.544, 3.912, 12.161], [3.778, 9.905, 16.216], [9.073, 2.344, 10.635], [3.069, 2.689, 10.069], [0.106, 4.965, 14.873], [6.124, 1.445, 9.284], [7.073, 1.446, 6.381], [10.377, 5.223, 7.875], [4.625, 1.343, 8.579], [3.629, 8.592, 6.235], [8.609, 4.868, 9.908], [6.535, 8.962, 6.23], [9.963, 1.967, 6.653], [4.356, 5.309, 8.494], [2.334, 6.511, 13.222], [9.2, 5.596, 5.555], [2.961, 7.969, 13.687], [3.253, 0.065, 10.407], [9.961, 9.992, 12.948], [9.92, 10.071, 9.534], [1.372, 5.433, 5.603], [4.016, 4.548, 5.484], [2.956, 5.472, 7.696], [5.168, 4.098, 7.77], [2.117, 0.875, 8.1], [1.531, 4.439, 15.368], [3.246, 7.139, 5.663], [9.157, 5.873, 8.728], [3.736, 3.899, 12.386], [4.183, 7.493, 25.516], [4.478, 2.646, 18.09], [0.685, 10.307, 25.472], [9.144, 4.596, 17.834], [4.189, 9.073, 21.84], [0.685, 3.687, 23.982], [4.185, 8.939, 23.994], [9.239, 8.665, 19.84], [5.937, 5.102, 23.5], [0.226, 2.699, 20.077], [9.296, 4.223, 19.881], [3.922, 1.051, 21.202], [4.184, 3.686, 23.984], [9.149, 1.24, 19.945], [5.959, 8.965, 19.931], [5.937, 10.352, 23.51], [0.684, 5.053, 25.457], [7.682, 10.307, 25.471], [7.687, 5.054, 25.457], [2.435, 5.101, 23.501], [7.67, 4.07, 21.959], [0.456, 9.068, 17.24], [2.387, 5.212, 21.153], [7.682, 2.249, 25.512], [8.509, 6.93, 12.63], [7.682, 7.494, 25.515], [1.835, 8.8, 14.44], [5.934, 6.349, 25.087], [4.139, 7.757, 19.848], [4.182, 2.247, 25.515], [0.685, 8.941, 23.997], [4.4, 1.308, 16.477], [7.442, 7.753, 19.077], [2.435, 2.572, 23.699], [9.435, 7.826, 23.705], [7.684, 8.94, 23.996], [9.433, 10.353, 23.515], [6.052, 5.233, 21.446], [5.934, 7.826, 23.704], [2.434, 10.353, 23.512], [9.434, 6.348, 25.087], [9.433, 1.106, 25.096], [2.434, 6.349, 25.087], [0.606, 3.862, 21.787], [5.798, 10.354, 21.373], [0.684, 2.249, 25.511], [9.522, 10.147, 21.191], [5.934, 1.102, 25.094], [0.224, 3.197, 18.12], [9.319, 5.39, 21.453], [4.539, 2.396, 14.913], [4.204, 3.885, 21.834], [5.926, 4.719, 14.427], [5.649, 4.326, 19.745], [6.164, 1.438, 20.152], [9.433, 2.574, 23.701], [4.188, 10.305, 25.468], [2.61, 9.084, 19.693], [4.185, 5.053, 25.457], [2.626, 6.381, 19.456], [0.584, 6.313, 21.045], [0.683, 9.109, 21.864], [2.402, 10.207, 21.383], [9.435, 5.101, 23.499], [5.932, 2.574, 23.7], [7.683, 3.688, 23.982], [2.435, 7.827, 23.704], [7.732, 8.69, 17.398], [4.432, 2.692, 20.132], [2.434, 1.104, 25.094], [7.678, 9.668, 21.87], [0.684, 7.493, 25.516], [9.282, 4.533, 15.76], [7.438, 1.321, 18.386], [10.225, 6.366, 17.794], [0.774, 7.747, 19.15], [0.374, 2.613, 12.235], [5.772, 4.75, 17.606], [7.614, 6.493, 20.915], [5.587, 8.631, 16.271], [9.039, 9.195, 14.139], [0.306, 0.724, 13.603], [1.608, 10.283, 15.866], [7.897, 5.266, 13.939], [7.611, 5.968, 18.079], [2.308, 3.692, 17.401], [3.713, 5.226, 14.536], [6.152, 0.36, 16.936], [3.88, 5.016, 16.669], [2.377, 1.672, 16.688], [0.333, 6.638, 12.311], [7.549, 3.289, 17.614], [0.952, 0.986, 20.889], [5.305, 7.287, 18.213], [5.563, 2.937, 13.107], [4.328, 6.405, 21.321], [10.363, 6.56, 14.652], [2.402, 3.543, 19.845], [7.269, 7.511, 14.834], [9.48, 7.894, 16.241], [10.16, 4.434, 13.367], [1.445, 4.443, 11.255]]}, "structure_after_r2SCAN": {"cell_angstrom": [10.5, 10.5, 31.0], "elements": "O Si Si O Si Si O O O O O O O O Si Si O Si O O Si O Si O O O O O O O O O Si Si Si Si O Si O O O O O O O O O Si Si Si O O Si O Si Si Si O O Si O Si O O O O O O O O Si O O O O Hf O Hf Hf O O Hf O O Hf O O O O O O O O O Hf O O O O Hf Hf O Hf Hf Hf O O Hf O Hf O O Hf Hf Hf O Hf O Hf Hf O Hf O O O O O O O O O O O O Hf O O Hf O O Hf Hf O O O Gd O Gd Gd Gd O Gd O O Gd Gd O Gd Gd O O O Gd O O O Gd O O O O Gd O O", "tags": "001111010100100111101010100001111000001110011111100001000101111000001001212112212111211222221112121212211222212222211212111111122121111222211212111111111111111111111111111111", "positions_angstrom": [[3.792, 8.636, 7.871], [7.759, 6.128, 6.138], [9.958, 1.275, 9.732], [3.944, 7.379, 14.365], [0.314, 8.751, 9.305], [3.199, 9.08, 10.671], [2.529, 9.743, 5.942], [3.212, 8.864, 12.263], [0.84, 8.974, 7.745], [9.899, 7.272, 9.409], [9.82, 1.981, 8.273], [0.315, 0.647, 6.253], [1.803, 8.478, 10.02], [5.934, 2.507, 5.847], [5.158, 8.145, 8.612], [7.012, 0.057, 11.892], [0.769, 1.458, 10.625], [3.142, 1.3, 9.25], [6.677, 9.02, 12.36], [5.305, 6.587, 8.23], [7.699, 8.067, 13.172], [7.894, 6.068, 7.749], [2.749, 4.144, 10.65], [7.062, 10.428, 5.801], [6.439, 2.965, 9.898], [6.581, 5.103, 5.689], [7.075, 1.338, 7.999], [5.059, 8.904, 5.564], [7.426, 7.683, 5.729], [4.634, 8.42, 10.129], [8.638, 0.124, 11.906], [6.427, 0.385, 10.39], [7.854, 3.538, 10.56], [0.003, 4.905, 6.276], [1.467, 10.311, 7.026], [2.9, 5.617, 6.071], [6.392, 8.9, 7.869], [5.436, 4.038, 6.155], [3.957, 5.116, 10.06], [-0.049, 8.695, 11.757], [6.346, 1.051, 12.931], [0.161, 3.307, 6.123], [8.515, 2.015, 5.95], [7.248, 3.904, 12.015], [3.412, 9.817, 15.721], [8.901, 2.296, 10.565], [2.9, 2.811, 9.726], [-0.151, 4.743, 14.419], [6.1, 1.492, 9.242], [7.073, 1.446, 6.381], [10.377, 5.223, 7.875], [4.625, 1.343, 8.579], [3.629, 8.592, 6.235], [8.61, 4.882, 9.921], [6.535, 8.962, 6.23], [9.963, 1.967, 6.653], [4.356, 5.309, 8.494], [2.146, 6.455, 12.775], [9.2, 5.596, 5.555], [2.671, 7.869, 13.444], [3.247, 0.193, 10.436], [9.852, 9.843, 12.7], [9.894, 10.12, 9.489], [1.372, 5.433, 5.603], [4.016, 4.548, 5.484], [2.956, 5.472, 7.696], [5.168, 4.098, 7.77], [2.117, 0.875, 8.1], [1.271, 4.088, 14.779], [3.246, 7.139, 5.663], [9.157, 5.873, 8.728], [3.125, 3.615, 12.188], [3.78, 7.362, 24.995], [4.078, 2.527, 17.603], [0.283, 10.177, 24.95], [8.846, 4.405, 17.384], [3.804, 8.941, 21.343], [0.282, 3.557, 23.46], [3.783, 8.808, 23.473], [8.822, 8.468, 19.423], [5.534, 4.972, 22.978], [-0.177, 2.504, 19.629], [8.929, 4.06, 19.402], [3.527, 0.895, 20.64], [3.781, 3.556, 23.462], [8.759, 1.074, 19.531], [5.553, 8.878, 19.425], [5.534, 10.222, 22.988], [0.281, 4.922, 24.935], [7.28, 10.176, 24.949], [7.284, 4.923, 24.935], [2.032, 4.971, 22.979], [7.282, 3.924, 21.454], [0.029, 8.868, 16.958], [1.994, 5.018, 20.702], [7.279, 2.118, 24.991], [8.25, 6.832, 12.294], [7.279, 7.363, 24.994], [1.445, 8.489, 14.247], [5.531, 6.218, 24.565], [3.789, 7.598, 19.428], [3.78, 2.116, 24.993], [0.282, 8.81, 23.475], [3.97, 1.211, 15.988], [7.033, 7.634, 18.621], [2.033, 2.442, 23.178], [9.032, 7.696, 23.183], [7.282, 8.81, 23.474], [9.031, 10.222, 22.993], [5.665, 5.074, 20.93], [5.531, 7.695, 23.182], [2.031, 10.223, 22.991], [9.031, 6.217, 24.565], [9.03, 0.975, 24.574], [2.031, 6.218, 24.565], [0.204, 3.679, 21.316], [5.4, 10.238, 20.865], [0.282, 2.119, 24.99], [9.125, 9.972, 20.713], [5.531, 0.971, 24.572], [-0.194, 2.929, 17.672], [8.915, 5.23, 20.952], [4.01, 2.367, 14.453], [3.833, 3.738, 21.327], [5.622, 4.594, 14.256], [5.281, 4.19, 19.225], [5.786, 1.323, 19.663], [9.031, 2.443, 23.179], [3.786, 10.174, 24.947], [2.275, 8.923, 19.206], [3.783, 4.922, 24.935], [2.288, 6.216, 19.09], [0.203, 6.114, 20.651], [0.308, 8.952, 21.35], [2.022, 10.065, 20.866], [9.032, 4.971, 22.978], [5.53, 2.443, 23.179], [7.28, 3.558, 23.46], [2.032, 7.697, 23.183], [7.374, 8.706, 17.05], [4.074, 2.556, 19.614], [2.032, 0.973, 24.573], [7.266, 9.52, 21.372], [0.282, 7.363, 24.994], [9.078, 4.26, 15.338], [7.105, 1.16, 17.874], [10.093, 6.043, 17.368], [0.409, 7.566, 18.818], [0.88, 2.577, 12.401], [5.461, 4.676, 17.047], [7.223, 6.31, 20.368], [5.269, 8.575, 15.863], [8.934, 8.992, 13.863], [0.256, 0.488, 13.451], [1.171, 10.117, 15.562], [7.64, 5.171, 13.702], [7.436, 5.963, 17.427], [1.91, 3.573, 17.018], [3.392, 5.106, 14.212], [5.726, 0.308, 16.44], [3.448, 4.975, 16.341], [1.99, 1.528, 16.325], [0.094, 6.452, 11.825], [7.23, 3.178, 17.147], [0.567, 0.818, 20.412], [5.021, 7.066, 17.841], [5.271, 2.857, 12.766], [4.026, 6.29, 20.893], [10.085, 6.328, 14.278], [2.006, 3.381, 19.405], [7.039, 7.403, 14.518], [9.127, 7.608, 15.947], [9.958, 4.241, 12.902], [1.221, 4.619, 10.791]]}, "run_times": ["melt and quench of 2 cells with the learned potential PET-MAD, 64 runs (174 atoms): 2,160 to 6,438 s each on 4 vCPUs (AMD EPYC, Intel Xeon).", "r²SCAN relaxation in VASP, 128 runs (174 atoms): 1,332 to 7,507 s each on 16 vCPUs (AMD EPYC, Intel Xeon).", "HSE06 single point in VASP, 4 runs (174 atoms): 1,498 to 1,744 s each on 16 vCPUs (AMD EPYC)."]}